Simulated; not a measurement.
{"material": "amorphous SiO₂/largely crystalline HfO₂ with an oxide layer of 50% B and 50% Pa, at 3.6×10¹⁴ cations/cm²", "family": "thinner and thicker dipole layers between amorphous silica and largely crystalline hafnia", "design": {"dopant": "Pa", "codopant": "B", "share": 50, "cations": 4}, "added_cations_1e14_per_cm2": {"B": 1.81, "Pa": 1.81}, "method": "Learned potentials made this structure. NEP89 quenched the two films, and PET-MAD relaxed them, and then, with every mass set to 25 u, melted the middle of the stack at 5000 K, held it at 3200 K for 4.5 ps, cooled it to 1400 K in 9 ps and then to 100 K, and relaxed it. r²SCAN at 500 eV (PAW, Γ point, dipole correction) then relaxed it for up to 12 steps, towards 0.12 eV/Å. Atoms tagged 0 stayed where the potentials put them, and those tagged 2 moved as one body. The undoped stacks' and crystalline oxides' values were calculated beforehand in the DFT code, with the same PAW files. A threshold shift is the vacuum step of a blank, which is the same stack with a layer of HfO₂, less this stack's. The blank's layer has as many cations as this one. What HSE06 adds to the blank is taken from a blank with eight. No cell was tested for whether bonds still join the silica to the hafnia.", "check_against_measurements": "At this dose the method failed its check. With La, Al and Y, mean shifts from the blank were 0.165 V off, where predicting no shift gives 0.166, though the three came out in the measured order. From the stack with no layer, which wasn't the check's zero, they were 0.05 V off. The measured values were interpolated or scaled from other doses, and the other elements and quantities are unchecked at this one. No measured shift was compared for B. No measured shift was compared for Pa.", "limits": "There is no silicon channel, gate metal or fixed charge, and the layer was put at the interface by hand. The potentials have no explicit long-range electrostatics. PET-MAD's energies favour large dipoles more than r²SCAN's do, so it probably exaggerates differences between layers. The slab's free faces can set its gap. The melt's height is fixed by an assumed volume for each oxide, which the added thickness mostly repeats.", "note": "This is one small glass. Its step scatters from glass to glass by 0.6 to 1.2 V, depending on the layer, so only the mean of many is a prediction. A state's shares are as the DFT code divides it among the atoms, and another division would give other shares.", "zero_of_the_shifts": "The blank only adds HfO₂ to HfO₂, which should shift nothing, yet its vacuum step lies 0.21 ± 0.05 V from that of the stack with no layer, for an unknown cause. So the zero of these shifts is unsure by about that much, and those from the blank were mostly more negative than the measured ones.", "threshold_shift_of_all_cells_V": {"mean": -0.231, "standard_error": 0.065, "cells": 126, "mean_from_the_stack_with_no_layer": -0.014}, "r2SCAN": {"vacuum_step_hafnia_less_silica_eV": -1.824, "slab_gap_eV": 3.158, "highest_filled_state_shares": {"O": 0.95, "Si": 0.0, "Hf": 0.04, "B": 0.0, "Pa": 0.0}, "lowest_empty_state_shares": {"O": 0.11, "Si": 0.0, "Hf": 0.02, "B": 0.0, "Pa": 0.87}, "threshold_shift_V": 0.838, "largest_force_left_eV_per_angstrom": 0.118, "dopants": {"B": {"effective_coordination_number": 2.98, "oxygen_bond_angstrom": 1.37, "share_of_its_oxygens_on_Si": 0.33, "share_of_its_oxygens_on_Hf": 0.67}, "Pa": {"effective_coordination_number": 5.67, "oxygen_bond_angstrom": 2.206, "share_of_its_oxygens_on_Si": 0.15, "share_of_its_oxygens_on_Hf": 0.92}}, "Si_O_Si_bridges": 43, "oxygens_on_one_Si": 10, "O_O_bonds": 0}, "structure_from_the_learned_potentials": {"cell_angstrom": [10.5, 10.5, 28.0], "elements": "O O Si O O O O O O Si Si O Si Si Si O O O Si O O O Si O O O Si Si O O Si O O O Si O Si O O Si O O O O O Si O Si O Si Si O O Si Si Si O O O O O Si O O O O Si Si O O O O Hf Hf O Hf O O Hf O Hf O O Hf Hf O Hf O Hf O O O O O O Hf O O O O O Hf O Hf O O Hf Hf O O Hf O O O O O O O O O Hf O O O O Hf O O Hf Hf Hf O O Hf O Hf Hf O O O O O Hf O O B O Pa B O O Pa O O O O", "tags": "100001000111110101000100000111101001000111011101100111001001000100101010111212121111222121222211111122111121212122212122121122121111222222221122111111111111", "positions_angstrom": [[5.137, 4.2, 10.186], [2.27, 1.735, 8.424], [4.449, 5.534, 6.226], [8.019, 7.15, 5.233], [8.524, 3.012, 6.458], [0.16, 4.959, 10.511], [5.318, 6.712, 5.485], [0.569, 9.319, 8.674], [6.514, 10.289, 7.724], [2.848, 0.789, 9.617], [1.935, 7.049, 12.214], [5.798, 8.622, 9.767], [2.513, 9.916, 12.114], [4.081, 2.369, 16.296], [6.81, 8.898, 8.541], [7.009, 2.029, 11.836], [5.598, 1.404, 5.861], [8.328, 9.049, 9.164], [6.651, 0.181, 6.126], [6.735, 7.722, 7.431], [9.37, 0.597, 7.877], [3.715, 3.386, 12.33], [8.494, 4.187, 7.57], [1.124, 5.967, 8.349], [9.398, 8.479, 6.924], [2.342, 7.92, 7.202], [1.857, 1.486, 6.836], [9.539, 3.864, 10.213], [3.926, 1.806, 10.288], [5.826, 7.616, 12.219], [8.156, 3.178, 11.97], [7.057, 4.287, 8.271], [5.262, 5.135, 13.426], [2.818, 5.676, 6.132], [5.484, 4.293, 8.616], [4.686, 2.891, 14.859], [4.62, 2.615, 6.358], [8.17, 0.663, 5.689], [8.886, 5.684, 7.154], [5.499, 8.952, 11.334], [0.904, 6.146, 13.019], [3.417, 6.876, 12.807], [1.88, 10.378, 6.604], [5.128, 7.314, 14.767], [1.947, 0.35, 10.913], [1.534, 5.424, 9.83], [4.791, 5.529, 7.821], [3.823, 3.381, 10.719], [3.953, 9.364, 11.613], [1.972, 9.331, 7.837], [1.638, 6.504, 6.882], [8.066, 4.343, 10.797], [1.494, 8.628, 12.4], [4.944, 6.731, 13.271], [9.27, 1.555, 6.554], [6.573, 7.714, 5.811], [2.044, 6.728, 10.635], [0.367, 1.914, 6.277], [4.869, 4.063, 5.626], [8.55, 0.303, 17.098], [4.868, 2.918, 7.96], [9.285, 6.987, 6.272], [3.149, 9.836, 8.829], [8.255, 3.854, 13.425], [9.59, 3.572, 8.598], [6.321, 9.27, 5.339], [4.112, 4.006, 13.786], [9.541, 9.507, 8.18], [6.356, 10.26, 11.676], [3.066, 2.214, 6.039], [2.581, 4.185, 9.996], [0.346, 6.641, 5.881], [4.991, 4.774, 18.613], [8.221, 4.77, 18.515], [10.218, 0.497, 19.048], [3.145, 0.747, 21.229], [6.674, 0.632, 19.068], [8.395, 9.838, 20.751], [4.916, 10.135, 18.47], [6.644, 7.433, 22.764], [8.404, 0.108, 14.95], [8.919, 3.092, 17.462], [10.202, 8.386, 18.887], [7.181, 1.837, 17.487], [10.144, 5.994, 21.241], [3.141, 4.62, 22.714], [8.398, 3.33, 22.337], [6.647, 8.726, 18.362], [4.896, 8.581, 22.335], [6.61, 3.413, 18.605], [1.396, 7.11, 20.948], [4.893, 1.865, 20.944], [4.895, 7.112, 20.946], [3.143, 9.87, 22.697], [10.412, 0.815, 14.968], [8.619, 9.457, 18.639], [9.726, 6.413, 15.324], [1.763, 5.718, 16.869], [1.941, 7.713, 15.237], [7.605, 5.23, 16.586], [10.143, 7.432, 22.763], [3.145, 5.993, 21.241], [3.126, 0.305, 19.068], [1.39, 4.855, 18.62], [7.654, 2.074, 15.459], [1.191, 2.951, 18.274], [6.644, 5.997, 21.238], [1.303, 9.546, 18.74], [10.149, 2.18, 22.757], [5.167, 1.254, 16.978], [8.395, 8.584, 22.336], [1.29, 10.064, 16.748], [8.4, 4.589, 20.758], [1.399, 1.864, 20.939], [1.39, 9.836, 20.75], [6.679, 5.926, 19.126], [6.647, 9.876, 22.707], [4.052, 3.53, 17.415], [4.9, 9.837, 20.751], [10.15, 4.622, 22.715], [1.186, 9.535, 14.802], [3.145, 2.177, 22.764], [6.916, 9.363, 15.327], [2.83, 4.66, 14.503], [4.89, 4.586, 20.758], [4.894, 3.329, 22.339], [4.841, 6.226, 17.191], [6.645, 4.623, 22.709], [3.147, 7.296, 16.838], [8.548, 3.946, 15.356], [1.089, 5.546, 14.897], [2.527, 8.026, 18.481], [8.393, 7.113, 20.946], [10.147, 0.745, 21.231], [6.645, 2.183, 22.76], [1.395, 8.58, 22.335], [6.645, 0.747, 21.232], [3.147, 7.43, 22.767], [10.144, 9.874, 22.706], [8.396, 1.864, 20.944], [2.446, 0.031, 13.604], [3.181, 5.548, 19.19], [1.398, 3.329, 22.337], [1.395, 4.585, 20.756], [4.481, 8.924, 16.924], [7.182, 0.707, 12.181], [10.063, 5.538, 19.029], [0.526, 1.803, 16.748], [9.394, 7.664, 15.712], [0.059, 3.792, 15.419], [9.595, 2.619, 11.296], [6.407, 7.688, 16.452], [9.724, 8.813, 14.941], [8.646, 7.917, 16.848], [8.168, 0.366, 13.044], [2.564, 1.842, 16.108]]}, "structure_after_r2SCAN": {"cell_angstrom": [10.5, 10.5, 28.0], "elements": "O O Si O O O O O O Si Si O Si Si Si O O O Si O O O Si O O O Si Si O O Si O O O Si O Si O O Si O O O O O Si O Si O Si Si O O Si Si Si O O O O O Si O O O O Si Si O O O O Hf Hf O Hf O O Hf O Hf O O Hf Hf O Hf O Hf O O O O O O Hf O O O O O Hf O Hf O O Hf Hf O O Hf O O O O O O O O O Hf O O O O Hf O O Hf Hf Hf O O Hf O Hf Hf O O O O O Hf O O B O Pa B O O Pa O O O O", "tags": "100001000111110101000100000111101001000111011101100111001001000100101010111212121111222121222211111122111121212122212122121122121111222222221122111111111111", "positions_angstrom": [[5.168, 4.214, 10.186], [2.27, 1.735, 8.424], [4.449, 5.534, 6.226], [8.019, 7.15, 5.233], [8.524, 3.012, 6.458], [0.19, 4.981, 10.512], [5.318, 6.712, 5.485], [0.569, 9.319, 8.674], [6.514, 10.289, 7.724], [2.87, 0.801, 9.602], [2.031, 7.108, 12.174], [5.832, 8.621, 9.793], [2.595, 9.983, 12.072], [4.31, 2.441, 16.266], [6.81, 8.898, 8.541], [7.01, 2.149, 11.902], [5.598, 1.404, 5.861], [8.33, 9.048, 9.159], [6.651, 0.181, 6.126], [6.735, 7.722, 7.431], [9.37, 0.597, 7.877], [3.86, 3.434, 12.342], [8.494, 4.187, 7.57], [1.124, 5.967, 8.349], [9.398, 8.479, 6.924], [2.342, 7.92, 7.202], [1.857, 1.486, 6.836], [9.56, 3.905, 10.199], [3.934, 1.827, 10.293], [5.934, 7.788, 12.341], [8.177, 3.28, 11.958], [7.057, 4.287, 8.271], [5.426, 5.266, 13.41], [2.818, 5.676, 6.132], [5.484, 4.293, 8.616], [4.896, 2.982, 14.826], [4.62, 2.615, 6.358], [8.17, 0.663, 5.689], [8.886, 5.684, 7.154], [5.58, 9.038, 11.342], [1.042, 6.168, 12.988], [3.536, 6.929, 12.701], [1.88, 10.378, 6.604], [5.042, 7.41, 14.842], [1.951, 0.379, 10.889], [1.562, 5.454, 9.831], [4.791, 5.529, 7.821], [3.861, 3.403, 10.728], [4.029, 9.45, 11.568], [1.972, 9.331, 7.837], [1.638, 6.504, 6.882], [8.097, 4.425, 10.775], [1.599, 8.688, 12.396], [5.01, 6.854, 13.314], [9.27, 1.555, 6.554], [6.573, 7.714, 5.811], [2.069, 6.784, 10.595], [0.367, 1.914, 6.277], [4.869, 4.063, 5.626], [8.804, 0.393, 17.011], [4.868, 2.918, 7.96], [9.285, 6.987, 6.272], [3.149, 9.836, 8.829], [8.354, 3.994, 13.39], [9.59, 3.572, 8.598], [6.321, 9.27, 5.339], [4.314, 4.093, 13.754], [9.541, 9.507, 8.18], [6.42, 10.374, 11.615], [3.066, 2.214, 6.039], [2.609, 4.216, 10.036], [0.346, 6.641, 5.881], [5.31, 4.866, 18.544], [8.553, 4.864, 18.448], [10.573, 0.629, 18.889], [3.489, 0.854, 21.144], [7.01, 0.72, 18.997], [8.739, 9.946, 20.665], [5.245, 10.212, 18.409], [6.988, 7.541, 22.678], [8.618, 0.174, 14.875], [9.194, 3.168, 17.387], [10.518, 8.506, 18.89], [7.444, 1.937, 17.426], [10.488, 6.102, 21.155], [3.485, 4.728, 22.629], [8.742, 3.437, 22.252], [6.958, 8.805, 18.322], [5.24, 8.689, 22.249], [6.927, 3.509, 18.56], [1.74, 7.218, 20.863], [5.237, 1.973, 20.858], [5.239, 7.22, 20.86], [3.487, 9.978, 22.612], [10.59, 0.893, 14.94], [8.928, 9.548, 18.556], [9.98, 6.501, 15.327], [2.1, 5.802, 16.761], [2.118, 7.818, 15.12], [7.863, 5.329, 16.523], [10.487, 7.54, 22.678], [3.489, 6.101, 21.155], [3.456, 0.358, 18.994], [1.734, 4.988, 18.529], [7.878, 2.146, 15.402], [1.453, 3.103, 18.174], [6.988, 6.104, 21.152], [1.661, 9.57, 18.654], [10.493, 2.288, 22.672], [5.431, 1.337, 16.921], [8.739, 8.692, 22.25], [1.533, 10.178, 16.69], [8.744, 4.696, 20.672], [1.743, 1.972, 20.853], [1.734, 9.944, 20.665], [7.019, 6.029, 19.033], [6.991, 9.984, 22.621], [4.343, 3.608, 17.384], [5.244, 9.945, 20.666], [10.494, 4.73, 22.63], [1.368, 9.638, 14.753], [3.489, 2.284, 22.678], [7.207, 9.289, 15.256], [3.056, 4.774, 14.476], [5.234, 4.694, 20.673], [5.238, 3.437, 22.254], [5.162, 6.297, 17.127], [6.989, 4.731, 22.623], [3.484, 7.368, 16.543], [8.766, 4.016, 15.287], [1.282, 5.574, 14.856], [2.81, 8.071, 18.216], [8.737, 7.221, 20.861], [10.491, 0.853, 21.145], [6.989, 2.29, 22.674], [1.739, 8.688, 22.25], [6.989, 0.855, 21.147], [3.491, 7.538, 22.681], [10.488, 9.982, 22.62], [8.74, 1.972, 20.859], [2.588, 0.138, 13.543], [3.52, 5.655, 19.127], [1.742, 3.436, 22.251], [1.739, 4.692, 20.67], [4.855, 8.972, 16.898], [7.222, 0.812, 12.168], [10.394, 5.642, 18.938], [0.722, 1.849, 16.776], [9.656, 7.754, 15.695], [0.261, 3.84, 15.334], [9.586, 2.666, 11.288], [6.698, 7.718, 16.458], [9.934, 8.879, 14.888], [8.945, 8.003, 16.857], [8.23, 0.45, 13.006], [2.785, 1.926, 16.109]]}, "run_times": ["melt and quench of 2 cells with the learned potential PET-MAD, 64 runs (156 atoms): 2,902 to 4,770 s each on 4 vCPUs (AMD EPYC).", "r²SCAN relaxation, 127 runs (156 atoms): 248 to 3,036 s each on 16 vCPUs (AMD EPYC, Intel Xeon).", "HSE06 single point, 4 runs (156 atoms): 382 to 562 s each on 16 vCPUs (AMD EPYC)."]}